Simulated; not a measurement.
{"property": "capture of carriers at a defect's level", "host": "zinc-blende CdTe", "formula": "CdTe", "space_group": "F-43m", "defect": "an interstitial H", "symbol": "H_i", "level": "(0/-1)", "series": ["Capture at the levels of H_i in zinc-blende CdTe", "Capture at the (0/-1) level of H_i in zinc-blende CdTe, alone and with a neighbouring defect", "Capture at the (0/-1) level of interstitials in zinc-blende CdTe", "Capture at the (0/-1) level of interstitial H, in several hosts"], "method": "Every value is calculated by DFT, and not measured, in our plane-wave PAW DFT code. Each is under its method's name: the screened hybrid HSE06; DD-r²SCAN, which is r²SCAN with a share of 1/ε∞ = 0.133 of unscreened exact exchange; the middle-range hybrid HISS; or plain r²SCAN, whose gap is too narrow. The cell has 216 sites, on r²SCAN's lattice, with one mean-value k-point and smooth cutoffs centred on 480 eV (HSE06 and HISS) and 540 eV (DD-r²SCAN and r²SCAN). The defect's runs and the band edges take large frozen cores for Cd and Te. Each charge's start came from a search of many sites, shapes and spins in r²SCAN and HSE06, on an earlier build. HSE06 relaxed those starts. To find two states that a downhill path joins, one charge's structure is then given the other charge and relaxed. Each method relaxed both states at those spins, and followed each along the line through the minima, with closed shells kept unpolarised. Lower electronic states were searched for at both minima's structures, and not at the other points. The points take a looser SCF tolerance than the default, which moved a test's energy by under 0.2 meV. Where the carrier leaves its orbital on the defect, the difference of the two curves is extended as a straight line. Levels have Kumagai and Oba's correction (Phys. Rev. B 89, 195205), and count from that method's own band edges. The ions beyond the cell are added, as a second vibration that a point charge displaces, to the relaxation energies, Huang–Rhys factors, light, barriers and cross-sections. Cross-sections follow Alkauskas, Yan and Van de Walle (Phys. Rev. B 90, 075202), on each method's anharmonic curves. All take HSE06's electron–phonon coupling with the bands within 26 meV of the edge, uncorrected for the cell's charge, and a point charge's Sommerfeld factor at HSE06's harmonic mean mass. That analysis is by our own code. There is no spin–orbit coupling, dispersion term, vibrational entropy or narrowing of the gap by vibrations.", "lab_check": {"result": "This kind missed most of the marks that were set before it was compared with measurements. Only its levels passed. The figures are HSE06's, mostly for Si, Ge and GaN, and no gate oxide or silicon nitride was checked.", "levels": "Passed in HSE06 and DD-r²SCAN, and missed in the other two. 55 of 57 were found, and missed by 0.13 eV on average (10% of the gap), and by up to 0.67. DD-r²SCAN's missed by 0.13, HISS's by 0.18 and r²SCAN's by 0.28. Differences within a host missed by 0.14 eV, which is 90% of their mean size, though those over 0.2 eV had the right sign in 93% of pairs. The only three in oxides (Ga₂O₃ and ZnO) were all about 0.4 eV too shallow (34 to 71% of their depth). HSE06's gaps of GaN and AlN are 8% too narrow, and the other hybrids' 5 to 16% too wide. Oxides' gaps may be further off.", "relaxation_energies": "Missed. 20 were too large by 0.17 eV on average (53% of the measured mean), as an offset and not a factor, and the other hybrids' were larger still. In GaN about 0.07 eV of that comes from how the measured ones are defined. Changes within a host were good to 28%, and those over 0.1 eV had the right sign in 96% of pairs. Ten phonon energies were 37% too low, largely as they leave out the ions beyond the cell.", "light": "Missed. All 16 energies were too low, by 0.45 eV on average (17%; DD-r²SCAN's missed by 12% and HISS's by 11%) and by up to 1.3 in ZnO, though changes over 0.2 eV within a host all had the right sign. Ten widths in GaN were within 11% on average, but their order was unreliable.", "cross_sections": "Missed badly. 30 of 44 got a value. The 16 that release under three times their relaxation energy were off by a median factor of 10, and by up to 10⁵. The other 14 were off by a median factor of about 6,000, and by up to 10¹⁰ or more, nearly all too low, as were all 7 at attractive centres.", "barriers": "Missed. The cross-sections' own had a value for only 11, which missed by 0.02 eV on average, or as much as their size. Of the 16 classical barriers on the curves, 8 were under 0.1 eV, and the rest were 0.12 to 2.3 eV. So a high barrier or a small cross-section here doesn't show that the real capture is slow."}, "known_error": "A random sample, of 69 levels of 25 defects, was repeated in HSE06 in a cell about twice as large, at one k-point. In gaps over 2 eV the levels moved by 0.3% of the gap on average, the relaxation energies by 1.5% of their mean and the barriers by 5% of theirs. In narrower gaps those were 1.3%, 7% and 27%, the last mostly in a few cases. Cross-sections typically moved under twofold, but at worst by over 10⁵ (in Ge). By the later, fuller set of those repeats, about one in nine distances between the minima, and one in seven Huang–Rhys factors, moved by 10% or more. Searching 26 crossings in all coordinates changed their barriers by about 20% of their mean, and lowered 5 by over 0.1 eV. In a small cell, VASP's HSE06 repeated 172 sums of the two relaxation energies to 0.3% of their mean in the wider gaps, and to 0.5% in the narrower. In one more it ended in another electronic state, and was 55% higher. A barrier that rests on an extended curve is rough. Searching 61 defects again, with three times the random moves, found a lower state at 7 of their 183 stable charges (4%).", "definitions": "Q is the mass-weighted distance along the straight line from the higher charge's minimum (x = 0) to the lower's (x = 1). A charge's relaxation energy is its energy at the other's structure above its own minimum. Its phonon energy is from the cell's curvature along Q about that minimum, and its Huang–Rhys factor counts the phonons in its relaxation. A barrier on the curves is the least classical energy at which the two states meet, with the carrier at its band's edge. Tunnelling or a crossing off the line can make a real activation energy far lower, and a repulsive centre's field adds to it. Marcus's is (released − λ)²/4λ, for the mean relaxation energy λ, where the two are within twofold. A capture is inverted if it releases more than the final charge's relaxation energy. Light's energies are vertical ones, between the level and that band's edge. They're given where they lie in the gap and both charges keep the carrier on the defect, and don't show that it glows. A width is at half height, for a Gaussian. It takes one vibration along the line for all those in the cell, and so is narrower than they would give wherever soft and stiff ones both take part. A cross-section is for direct capture by many phonons alone, into one final structure, and is the coefficient over √(3kT/m), with the density-of-states mass. It leaves out capture through excited or hydrogen-like states, other vibrations, Auger capture and light, so a real one can be far larger. The carrier is taken to be in its band, though many oxides trap holes by themselves. A host's atom between the sites, with an empty site beside it, has sometimes just swung aside by about 1 Å, with its bonds whole. A small v is a vacancy.", "notes_with_values_in_HSE06_unless_they_name_another_method": ["Some of these results are doubtful; see the notes after them."], "band_gap_eV": {"HSE06": 1.51, "DD-r²SCAN": 1.8, "HISS": 1.84, "r²SCAN": 1.17}, "level_above_valence_band_eV": {"HSE06": 0.88, "DD-r²SCAN": 0.91, "HISS": 1.03, "r²SCAN": 0.55}, "distance_between_the_minima_u½Å": {"HSE06": 17.6, "DD-r²SCAN": 17.75, "HISS": 17.32, "r²SCAN": 17.9}, "longest_move_of_an_atom_Å": {"HSE06": 2.52, "DD-r²SCAN": 2.52, "HISS": 2.52, "r²SCAN": 2.51}, "part_of_each_relaxation_energy_from_ions_beyond_the_cell_eV": 0.04, "states": [{"charge": 0, "net_spin_μB": 1, "structure_in_HSE06": "One H lies between the sites, with 1 Cd at 1.85 Å and 1 Te at 1.97 Å. Of the host's other atoms, these have drawn apart: Te–Cd from 2.84 to 3.82 Å.", "relaxation_is_a_rough_one_from_an_extended_curve_in": "r²SCAN", "relaxation_energy_eV": {"HSE06": 0.75, "DD-r²SCAN": 0.7, "HISS": 0.9, "r²SCAN": 0.56}, "phonon_energy_meV": {"HSE06": 12, "DD-r²SCAN": 12, "HISS": 13, "r²SCAN": 12}, "Huang_Rhys_factor": {"HSE06": 60.0, "DD-r²SCAN": 56.0, "HISS": 68.0, "r²SCAN": 46.0}}, {"charge": -1, "net_spin_μB": 0, "structure_in_HSE06": "One H lies between the sites, with 2 Cd at 1.96 to 1.97 Å. Of the host's other atoms, these have drawn together: Cd–Cd from 4.64 to 3.35 Å.", "relaxation_is_a_rough_one_from_an_extended_curve_in": "HISS and r²SCAN", "relaxation_energy_eV": {"HSE06": 1.34, "DD-r²SCAN": 1.5, "HISS": 1.59, "r²SCAN": 1.65}, "phonon_energy_meV": {"HSE06": 15, "DD-r²SCAN": 15, "HISS": 15, "r²SCAN": 14}, "Huang_Rhys_factor": {"HSE06": 91.0, "DD-r²SCAN": 100.0, "HISS": 100.0, "r²SCAN": 120.0}}], "electron_capture": {"reaction": "H_i(0) + e⁻ → H_i(-1)", "centre": "neutral", "energy_released_eV": {"HSE06": 0.63, "DD-r²SCAN": 0.89, "HISS": 0.81, "r²SCAN": 0.62}, "barrier_on_the_curves_eV": {"HSE06": 0.64, "DD-r²SCAN": 0.6, "HISS": 0.67, "r²SCAN": 0.57}, "Marcus's_barrier_eV": {"HSE06": 0.04, "HISS": 0.04}, "absorbed_light_that_frees_the_carrier_eV": {"HSE06": 1.39, "DD-r²SCAN": 1.58, "HISS": 1.71}, "direct_multiphonon_cross_section_at_300_K_cm²": {"HSE06": "under 1e-24", "DD-r²SCAN": 1.8e-24, "HISS": "under 1e-24", "r²SCAN": 3.6e-24}, "in_HSE06": {"coupling_eV_per_u½Å": 0.0062, "coupling_taken_at": "H_i(-1)", "Sommerfeld_factor_at_300_K": 1.0}}, "hole_capture": {"reaction": "H_i(-1) + h⁺ → H_i(0)", "centre": "attractive", "energy_released_eV": {"HSE06": 0.88, "DD-r²SCAN": 0.91, "HISS": 1.03, "r²SCAN": 0.55}, "barrier_rests_on_an_extended_curve_in": "HSE06, DD-r²SCAN, HISS and r²SCAN", "barrier_on_the_curves_eV": {"HSE06": 0.05, "DD-r²SCAN": "0.0 to 0.1, by where the extension begins", "HISS": 0.05, "r²SCAN": 0.0}, "Marcus's_barrier_eV": {"HSE06": 0.01, "HISS": 0.01}, "emitted_light_eV": {"HSE06": 0.12, "DD-r²SCAN": 0.21, "HISS": 0.14}, "its_width_at_0_K_eV": {"HSE06": 0.09, "DD-r²SCAN": 0.09, "HISS": 0.1}, "doubts_on_the_cross_section": "In HSE06 and HISS the curves cross close to the minimum at which the coupling was taken, where a coupling that is linear in the move vanishes, so the cross-section may be off tenfold or more, mostly by being too small.", "direct_multiphonon_cross_section_at_300_K_cm²": {"HSE06": 1.8e-14, "HISS": 1.5e-14}, "its_range_among_the_hybrids_in_decades": 0.1, "in_HSE06": {"coupling_eV_per_u½Å": 0.019, "coupling_taken_at": "H_i(-1)", "Sommerfeld_factor_at_300_K": 7.1, "coefficient_at_300_K_cm³_per_s": 2.4e-07, "cross_section_cm²": {"150 K": 1.3e-14, "450 K": 1.9e-14}, "its_activation_energy_near_300_K_eV": 0.01}}, "agreement_between_methods": {"the_level_lies": {"in the gap's upper half": "HSE06, DD-r²SCAN and HISS", "in the gap's lower half": "r²SCAN"}, "the_lower_barrier_on_the_curves_is": {"the hole's": "HSE06, HISS and r²SCAN"}, "the_electron's_capture_is": {"not inverted": "HSE06, DD-r²SCAN, HISS and r²SCAN"}, "the_hole's_capture_is": {"inverted": "HSE06, DD-r²SCAN and HISS", "not inverted": "r²SCAN"}, "range_of_λ_among_the_hybrids_as_percent_of_its_mean": 18}, "atoms_in_HSE06": {"orbital_that_takes_the_carrier": "By Löwdin's projections at x = 0.5 and one k-point, which can make like atoms differ, it has 43% on Te1 (mostly p), 22% on H1 (mostly s) and 5% on Cd1 (mostly s), and 4% on the half of the atoms that is furthest from the defect.", "bonds_and_near_distances_that_change_most_Å_from_0_to_-1": ["Cd2–Cd1 5.048 → 3.348", "Cd2–H1 3.647 → 1.957", "Te1–H1 1.969 → 3.337", "Te1–Cd1 3.820 → 2.857", "Te6–Cd2 2.830 → 3.337", "Te4–Cd1 2.833 → 3.300"], "columns": "atom | place at x = 0, in Å from the defect's middle | move to x = 1, in Å | moments at x = 0 and 1, in μB | Bader charges likewise", "nearest_atoms": ["H1 | 0.00 0.00 0.00 | 2.31 -0.73 0.73 | 0.11 0.00 | -0.24 -0.46", "Cd1 | 1.06 1.07 -1.07 | 0.21 -0.62 0.62 | 0.20 0.00 | 0.56 0.69", "Te1 | -1.15 -1.13 1.13 | 0.12 0.39 -0.39 | 0.41 0.00 | -0.35 -0.65", "Cd2 | 0.93 -2.50 2.49 | 0.37 0.58 -0.58 | 0.01 0.00 | 0.62 0.69", "Cd3 | -2.51 0.95 2.49 | 0.00 0.00 -0.08 | 0.01 0.00 | 0.62 0.62", "Cd4 | -2.51 -2.50 -0.95 | 0.00 0.08 0.00 | 0.01 0.00 | 0.62 0.62", "Te2 | 2.60 2.62 0.73 | -0.03 0.03 0.06 | 0.04 0.00 | -0.62 -0.62", "Te3 | 2.60 -0.73 -2.62 | -0.03 -0.07 -0.03 | 0.04 0.00 | -0.62 -0.62", "Te4 | -0.75 2.62 -2.62 | 0.15 -0.24 0.23 | 0.04 0.00 | -0.62 -0.62", "Te5 | 2.53 -4.01 0.73 | 0.04 -0.12 -0.05 | 0.00 0.00 | -0.62 -0.62", "Te6 | -0.77 -4.10 4.10 | 0.17 0.24 -0.24 | 0.01 0.00 | -0.62 -0.62"]}, "curves_in_HSE06": {"columns": "x | Q in u½Å | the cell's energy in eV above its own minimum, of H_i(0) | of H_i(-1). Brackets mark a point that the curve leaves out, as one charge's electrons are changing their state there or before it, and a dash one that wasn't obtained.", "points": ["-0.48 | -8.37 | 1.319 | (2.723)", "-0.36 | -6.28 | 0.801 | (2.176)", "-0.24 | -4.18 | 0.370 | (1.717)", "-0.12 | -2.09 | 0.092 | (1.415)", "0.00 | 0.00 | 0.000 | (1.296)", "0.10 | 1.76 | 0.057 | (1.318)", "0.20 | 3.52 | 0.203 | (1.408)", "0.30 | 5.28 | 0.385 | 1.492", "0.40 | 7.04 | 0.542 | 1.486", "0.50 | 8.80 | 0.629 | 1.326", "0.60 | 10.56 | 0.642 | 1.022", "0.70 | 12.32 | 0.615 | 0.652", "0.80 | 14.08 | 0.598 | 0.312", "0.90 | 15.84 | 0.626 | 0.081", "1.00 | 17.60 | 0.712 | 0.000", "1.12 | 19.69 | (0.891) | 0.113", "1.24 | 21.78 | (1.225) | 0.453", "1.36 | 23.87 | (1.723) | 1.046", "1.48 | 25.96 | (2.414) | 1.958"]}, "host_crystal": {"primitive_cell_Å": ["3.2787 -3.2787 0.0000", "-3.2787 0.0000 -3.2787", "3.2787 3.2787 0.0000"], "supercell_matrix": [[-3, -6, -3], [-3, 0, 3], [-3, 0, -3]], "nearest_image_Å": 19.7, "means_over_directions_in_r²SCAN": {"optical_permittivity": 7.52, "static_permittivity": 10.7, "mean_longitudinal_optical_phonon_meV": 20}, "masses_of_one_band_and_valley_in_HSE06": {"electron": {"density_of_states": 0.097, "harmonic_mean": 0.097}, "hole": {"density_of_states": 0.79, "harmonic_mean": 0.22}}}, "notes_on_the_results": {"notes_with_values_in_HSE06_unless_they_name_another_method": ["H_i(0) is never the lowest charge (a negative U), by at least 0.46 eV: +1 and -1 are equal at 1.34 eV from the valence band's edge.", "At the other charge's structure H_i(-1) has a lower electronic state than the one whose values are given: by 0.13 eV in HSE06 (net spin 0 μB) and 0.14 eV in DD-r²SCAN (net spin 0 μB).", "When the lowest H_i(-1) was given a hole, it relaxed to a state 0.16 eV above the lowest H_i(0).", "In HSE06 the relaxation energy of H_i(-1) is from a calculated point that the curves leave out, where the carrier has partly spread. The extended curve passes above it, at 1.53 eV, since the spreading lowers that point and the extension can overshoot.", "In HSE06, DD-r²SCAN, HISS and r²SCAN a curve has a hump between the minima, so the straight line is a poor path, and its barriers, phonon energies and cross-sections may be far off.", "In DD-r²SCAN the relaxation energy of H_i(-1) is from a calculated point that the curves leave out, where the carrier has partly spread. The extended curve passes above it, at 1.69 eV, since the spreading lowers that point and the extension can overshoot."]}, "run_times": ["HSE06 relaxation and search for lower electronic states in our DFT code, 4 runs (217 atoms): 64 to 104 s each on one H100.", "HSE06 in our DFT code: both charges' relaxations, the points of both curves, and the searches for lower electronic states (217 atoms): 1,132 s on one H100.", "HSE06 relaxation of the perfect supercell, and band edges in the primitive cell, in our DFT code (216 atoms): 22 s on one H100.", "HSE06 electron–phonon couplings with the band edges in our DFT code (217 atoms): 386 s on one H100.", "DD-r²SCAN in our DFT code: both charges' relaxations, the points of both curves, and the searches for lower electronic states (217 atoms): 1,478 s on one H100.", "DD-r²SCAN relaxation of the perfect supercell, and band edges in the primitive cell, in our DFT code (216 atoms): 25 s on one H100.", "HISS in our DFT code: both charges' relaxations, the points of both curves, and the searches for lower electronic states (217 atoms): 1,081 s on one H100.", "HISS relaxation of the perfect supercell, and band edges in the primitive cell, in our DFT code (216 atoms): 45 s on one H100.", "r²SCAN in our DFT code: both charges' relaxations, the points of both curves, and the searches for lower electronic states (217 atoms): 15,626 s on 32 vCPUs (Intel Xeon).", "r²SCAN relaxation of the perfect supercell, and band edges in the primitive cell, in our DFT code (216 atoms): 107 s on 32 vCPUs (Intel Xeon)."]}